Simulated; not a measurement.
{"material": "amorphous Sb₂₄Si₁₃Te₆₃", "family": "selector and phase-change alloys", "design": {"base": "Te", "second": "Sb", "second_percent": 24, "third": "Si", "third_percent": 13, "fourth": null, "fourth_percent": 0}, "nominal_atomic_percent": {"Sb": 24.0, "Si": 13.0, "Te": 63.0}, "method": "A learned potential (a NEP) cooled 6 melts of about 100 atoms (starting temperature 1200 K) at 0.7 K/ps, under 0.3 GPa, and another, PET-MAD, annealed them. r²SCAN+rVV10 then relaxed each glass's atoms and volume at 0 K. The melts were cooled under a load, which was chosen to bring six trial glasses near their measured densities. So fast a quench leaves more disorder than a real glass has, and the composition may really crystallise or unmix. VASP then calculated the cells in r²SCAN+rVV10 at one k-point, without spin. A cell counts as relaxed if no force is over 0.15 eV/Å. A learned potential proposes how the ions follow a strain or a field, and directions in which it slides are pinned. That can leave one cell's modulus a fifth too high. The moduli are Voigt's averages, an upper bound. Neighbours are counted within 0.4 Å of the sum of their covalent radii but not across four-membered rings, and their means are over the atoms. The mean bond length averages each kind of bond's median. The formation energy is from the elements' crystals and molecules, whose runs had their own cutoff and k-meshes, with no correction. The electrons' responses are plain r²SCAN's. The spectrum is of independent electrons on a finer mesh, with the empty bands raised by HSE06's shift. Tauc's line is fitted where α is 100,000 to 400,000 per cm. The index is at 1550 nm, from that spectrum alone. The index leaves out the defects' absorption, below the Tauc gap or under 0.25 eV in r²SCAN. A nearly gapless cell's index can be a fifth from the others'.", "check_against_measurements": {"summary": "Against measurements on chalcogenide films and glasses, this method's mean error, and its root-mean-square error in a change, were: density 3% low and 4% (32 cases, and 1 with no value); Young's modulus 14% low and 20% (32 cases); index 7% high and 11% (18 cases); dielectric constant κ 4% high and 24% (8 cases, and 2 with no value); Tauc gap 22% low and 29% (27 cases). Over amorphous materials of all sorts, they were 1% high and 2% for 50 bond lengths, and 1% high and 13% for 53 coordination numbers. Between like materials the Tauc gap did no better than predicting no change. There were too few cases to judge dielectric constant κ. No formation energy or thermal conductivity was compared.", "properties": {"density": {"bar": "met", "least_change_taken_as_resolved": "10%"}, "Young's modulus": {"bar": "missed, with an error in a change of 20%, against a bar of 13% and 44% for predicting no change", "least_change_taken_as_resolved": "22%"}, "refractive index": {"bar": "missed, with an error in a change of 11%, against a bar of 3.5% and 22% for predicting no change", "least_change_taken_as_resolved": "13%"}, "mean bond length": {"bar": "missed, with an error in a change of 2.7% among films, against a bar of 2% and 22% for predicting no change", "least_change_taken_as_resolved": "4%"}, "mean coordination number": {"bar": "missed, with an error in a change of 13% (15% among films), against a bar of 10% and 69% for predicting no change", "least_change_taken_as_resolved": "17%"}}, "failed": {"Tauc gap, between like materials": "an error in a change of 29%, against a bar of 9% and 24% for predicting no change"}}, "remarks": ["Tauc's line is fitted to the cells' mean r²SCAN spectrum of independent electrons, raised by that much, where α is 100,000 to 400,000 cm⁻¹."], "density_g_per_cm3": {"mean": 5.261, "standard_error": 0.013, "cells": 6}, "youngs_modulus_gpa": {"mean": 18.905, "standard_error": 0.452, "cells": 6}, "refractive_index": {"mean": 3.935, "standard_error": 0.05, "cells": 4}, "static_dielectric_constant": {"mean": 27.273, "standard_error": 2.019, "cells": 2}, "tauc_gap_ev": {"mean": 0.964, "standard_error": 0.04, "cells": 4}, "mean_coordination": {"mean": 2.6, "standard_error": 0.017, "cells": 6}, "mean_bond_length_angstrom": {"mean": 2.745, "standard_error": 0.002, "cells": 6}, "formation_energy_ev_per_atom": {"mean": 0.004, "standard_error": 0.001, "cells": 6}, "reuss_lower_bound_on_youngs_modulus_gpa": 17.185, "neighbours": {"Sb": {"Sb": {"number": 0.083, "median_distance_angstrom": 2.96}, "Si": {"number": 0.076, "median_distance_angstrom": 2.635}, "Te": {"number": 3.014, "median_distance_angstrom": 2.881}}, "Si": {"Sb": {"number": 0.141, "median_distance_angstrom": 2.635}, "Si": {"number": 0.308, "median_distance_angstrom": 2.339}, "Te": {"number": 3.551, "median_distance_angstrom": 2.535}}, "Te": {"Sb": {"number": 1.148, "median_distance_angstrom": 2.881}, "Si": {"number": 0.733, "median_distance_angstrom": 2.535}, "Te": {"number": 0.212, "median_distance_angstrom": 2.844}}}, "spectrum": {"note": "Near and below the gap it includes the defect states that so fast a quench leaves.", "photon_energy_ev": [0.5, 1.0, 1.5, 2.0, 2.5, 3.0, 3.5, 4.0], "epsilon_2": [0.003, 2.126, 6.466, 13.161, 16.893, 16.18, 14.223, 11.819]}, "notes_on_the_results": {"remarks": ["Cell 2 gave no response to a field. The electrons didn't reach self-consistency.", "Cell 4 gave no response to a field. The electrons didn't reach self-consistency.", "HSE06's highest filled and lowest empty levels at Γ, which may be a defect's, lie 0.85, 0.79, 1.03, 0.86 eV apart in the cells. It puts the six levels on each side of the gap 0.32 eV further apart, on average, than r²SCAN does.", "The cells' own indices are 3.961, 4.017, 3.787, 3.970, and those cells' mean density is 5.266 g/cm³."]}, "run_times": ["melt and quench on a learned NEP in LAMMPS, and an anneal on PET-MAD-S 1.6, 6 runs (100 atoms): 1,129 to 1,347 s each on 4 vCPUs (AMD EPYC).", "r²SCAN+rVV10 relaxation in VASP, 6 runs (100 atoms): 688 to 3,486 s each on 16 vCPUs (AMD EPYC, Intel Xeon).", "r²SCAN response to a field in VASP, 2 runs (100 atoms): 1,478 to 5,307 s each on 16 vCPUs (Intel Xeon).", "r²SCAN+rVV10 force constants in VASP, 2 runs (100 atoms): 516 to 671 s each on 16 vCPUs (Intel Xeon).", "r²SCAN+rVV10 elastic constants in VASP, 6 runs (100 atoms): 893 to 1,357 s each on 16 vCPUs (AMD EPYC, Intel Xeon).", "HSE06 levels in VASP, 4 runs (100 atoms): 194 to 293 s each on 16 vCPUs (AMD EPYC, Intel Xeon).", "r²SCAN optical spectrum in VASP, 4 runs (100 atoms): 605 to 1,374 s each on 16 vCPUs (AMD EPYC).", "r²SCAN response to a field in VASP, with no result, 2 runs: 8,704 to 9,411 s each on 16 vCPUs (AMD EPYC)."]}